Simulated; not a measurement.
{"title": "HCl breaking the last Ge–Si back bond of (*Si)GeH₂Cl, on Si(111), with one H on each top Si atom", "sort": "cleavage of the last back bond", "process": "chemical etching, by neutral molecules or atoms in a vacuum, with no ions, light or solvent", "equation": "(*Si)GeH₂Cl + HCl(g) → *SiH + GeH₂Cl₂(g)", "notation": "A star marks an atom that is bound to the rest of the solid, a dot a dangling bond, and (g) one molecule or atom in the gas.", "surface": "Si(111), with one H on each top Si atom. In place of one H, a further Ge atom with H, H and Cl was bound to the surface.", "molecules": ["HCl, hydrogen chloride"], "series": [{"series": "A molecule breaks one of a surface atom's bonds (the proton's relay: none; the surface: Si(111), with one H on each top Si atom; the site: 1; the bond: to *Si (a back bond); the atom's end groups: H₂Cl; the atom's bonds to the solid: 1; the added atom: Ge)", "what_changes": "the etchant", "here": "HCl"}, {"series": "A molecule breaks one of a surface atom's bonds (the etchant: HCl; the proton's relay: none; the surface: Si(111), with one H on each top Si atom; the site: 1; the bond: to *Si (a back bond); the atom's bonds to the solid: 1; the added atom: Ge)", "what_changes": "the atom's end groups", "here": "H₂Cl"}, {"series": "A molecule breaks one of a surface atom's bonds (the etchant: HX; the proton's relay: none; the surface: Si(111), with one H on each top Si atom; the site: 1; the bond: to *Si (a back bond); the atom's end groups: H₂X; the atom's bonds to the solid: 1; the added atom: Ge)", "what_changes": "the halogen X", "here": "Cl"}], "method": {"slab": "The slab was cut from the bulk crystal, with 3 bilayers and an H-capped back. The lowest bilayer and its H are held. For this record DFT relaxed all but the 27 held atoms of the slab's 75 (GeSi₅₄H₁₉Cl), in a periodic cell of 11.53 by 11.53 Å at 120° (1.15 nm²) that is 27.5 Å high. The cell's sides and the held atoms' places were set beforehand, with our DFT code, another plane-wave PAW code.", "dft": "Plane-wave PAW DFT in VASP 6.6.1, with a cutoff of 500 eV, a 2×2 mesh of k-points shifted from Γ by 0.5 and 0.5 of a step, Gaussian smearing of 0.01 eV and a dipole correction. Each gas is one molecule in a box, at the same cutoff. The PAW datasets are VASP's Cl_h, Ge_d, H_GW and Si, whose projectors are applied in real space on slabs. Structures were converged on r²SCAN+rVV10's own forces, to 0.03 eV/Å unless a doubt says otherwise, by our optimiser, in which a learned potential only chooses the next point. Each energy is then a single point from a fresh start, with its total moment held at a whole number. Where a closed shell on a slab had orbitals that polarise easily, or a narrow gap, a start with opposed moments was tried too, and a triplet if that won, if the gap was narrow or, in r²SCAN+rVV10, if one atom had filled and empty levels close together. A molecule with a small gap was tried at other total moments. Other methods began from r²SCAN+rVV10's moments, and on a slab kept an open shell's total. The lowest state is given, and that search can miss a lower one. The values in HSE06-D3(BJ), rev-vdW-DF2 and RPBE are such single points on r²SCAN+rVV10's structures, and not those methods' own minima or saddles. RPBE has no dispersion term, so can put a state that dispersion binds, as it does a large adsorbed molecule, far too high. Short launches in RPBE start each run, seed its spins, and print the charges of r²SCAN+rVV10's orbitals, which they then hold still. Their energies and forces, of which VASP can warn, aren't used. HSE06's exact exchange is on VASP's coarser grid (PRECFOCK = Fast), which by an estimate puts about 1% of such cases off by 0.02 to 0.05 eV, or over 10% of a small value.", "search": "Paths were searched with the potential PET-MAD (PET-MAD-S 1.6, learned from r²SCAN without spin), with D3(BJ) added. From 1 choice of reacting atoms it relaxed 97 poses with the bonds half made, tried to climb from 3 of them to saddles, and drove the bonds from 10 other starts, and found 6 paths, repeats included. 2 of the lowest paths were then tried in DFT. The record gives one that runs downhill from the gas if there is one, and otherwise the lowest, preferring those without side reactions. Each saddle has a negative curvature in DFT, and was followed down on both sides. A lower path, or another reaction altogether, may exist. Any barrier between the gas and the path's start wasn't searched for in DFT. Beside those counts, a second search from 24 new starts, with another learned potential, offered DFT two further paths. The path that is given came from it. The lowest product was also sought by a second search, from new starts.", "clusters": "A value “on a cluster” is the slab's in HSE06-D3(BJ), plus the named method's less HSE06-D3(BJ)'s on H12Cl2GeSi4, which is cut from each structure around the reacting atoms, with H on its 9 cut bonds. A gas is its own cluster. Those runs are PySCF's, all-electron and scalar-relativistic (X2C), with density fitting and no counterpoise correction. The functionals are in x2c-TZVPPall with added diffuse functions, and the VV10 and rVV10 terms are evaluated on densities that were converged without them. CCSD(T) is on restricted Hartree–Fock orbitals in x2c-TZVPPall, with a frozen core, and without the empty natural orbitals that MP2 and HSE06 hardly fill. MP2 adds those orbitals and the step to x2c-QZVPPall with diffuse functions, without extrapolating. Whatever the cluster leaves out, such as most of a molecule's binding by dispersion, stays the hybrid's. As a test of the cut, the change from r²SCAN+rVV10 to HSE06-D3(BJ) in the barrier differs by 0.01 eV between cluster and slab, or 0% of that value. In six steps of deposition, ωB97M-V's values on a cluster lay a mean 0.07 eV (6%) from its values on the whole slab in our DFT code, mostly binding more, and 0.19 eV (25%) for one adsorption.", "zero_point_terms": "They are harmonic, from the vibrations of 10 atoms at and around the reacting bonds, with all the others held. DFT's are from central differences of 0.03 Å, which soften the turning of an X–H, so that a free H₂'s or HF's reads up to about 200i cm⁻¹. "}, "known_errors": ["Where 17 saddles from the same search were set against experiments, mostly for small molecules on silicon and metals, r²SCAN+rVV10's energy from the gas was off by 0.38 eV on average (70% of their mean size), and too low in 16. Against seven measured activation energies of eliminations from silanes, halodisilanes and germanes in the gas, r²SCAN+rVV10 with zero-point terms was off by 0.18 eV on average (8%), and missed our mark on the changes between like reactions (0.28 eV off, or about 100% of their mean size). On those molecules ωB97M-V (7%) and CCSD(T) (5%) met our marks. The highest step of one atom's removal didn't predict the measured activation energies of eight whole etches of Si and SiO₂, and missed our mark. Three of those, all by halogens or their atoms, had a stage for which no path to a stable product was found, and the other five were off by 0.8 eV on average (about 80%). These checks, and any counts of repeated searches, are from calculations in our DFT code, another code. The quickest 26 of 28 steps that were searched afresh in both codes had the same sort of outcome, though in one a search found only a part of the path. Their r²SCAN+rVV10 barriers and other energies differed by a mean 0.018 eV (under 2%), and by at most 0.05 eV but for two reaction energies (0.13 and 0.28 eV), whose searches probably found different products. The other 2 weren't compared.", "In a random 44 steps with a whole barrier, a harder search from another seed moved that by a mean 0.04 eV (3%), and lowered no highest saddle by over 0.05 eV, but in two it found only a barrier 0.3 or 0.5 eV (5 or 48%) higher. Of eight with a partial or stray path, it lowered one by 1.05 eV (75% of those barriers' mean). Of 11 with no barrier, it gave a saddle in one. ", "Energies are electronic ones, extrapolated to no smearing, with no zero-point, thermal or entropy terms and no spin–orbit coupling. They hold for this slab and coverage, and the slab's size wasn't varied for this case."], "reacting_bonds": {"mechanism_searched": "The reacting Ge atom gains Cl, and the Si atom from which it parts gains H.", "site_and_mechanism": "directly", "bonds_to_form": ["Ge72–Cl76", "Si46–H77"], "bonds_to_break": ["Cl76–H77", "Ge72–Si46"]}, "outcome": "One saddle was found on the path.", "values": [{"quantity": "barrier", "definition": "The energy of the saddle less that of the path's start.", "eV": {"r²SCAN+rVV10": 1.83, "CCSD(T) on a cluster": 2.12, "HSE06-D3(BJ)": 1.93, "rev-vdW-DF2": 1.76, "RPBE": 2.0, "ωB97M-V on a cluster": 2.05}, "agreement": "The slab's 3 methods with dispersion span 0.17 eV, or 9% of r²SCAN+rVV10's value.", "zero_point_term_to_add_eV": {"r²SCAN+rVV10": -0.06}}, {"quantity": "saddle's energy from the gas", "definition": "The energy of the saddle less that of the reactants apart. It's negative where the saddle lies below the gas's level.", "eV": {"r²SCAN+rVV10": 1.56, "CCSD(T) on a cluster": 1.88, "HSE06-D3(BJ)": 1.64, "rev-vdW-DF2": 1.49, "RPBE": 1.99, "ωB97M-V on a cluster": 1.8}, "agreement": "The slab's 3 methods with dispersion agree on the sign, and span 0.15 eV, or 10% of r²SCAN+rVV10's value. RPBE, without dispersion, has the same sign as r²SCAN+rVV10.", "zero_point_term_to_add_eV": {"r²SCAN+rVV10": -0.02}}, {"quantity": "reverse barrier", "definition": "The energy of the saddle less that of the path's end.", "eV": {"r²SCAN+rVV10": 1.95, "CCSD(T) on a cluster": 2.21, "HSE06-D3(BJ)": 1.93, "rev-vdW-DF2": 1.83, "RPBE": 2.32, "ωB97M-V on a cluster": 2.18}, "agreement": "The slab's 3 methods with dispersion span 0.12 eV, or 6% of r²SCAN+rVV10's value.", "zero_point_term_to_add_eV": {"r²SCAN+rVV10": -0.08}}, {"quantity": "adsorption energy", "definition": "The energy of the path's start less that of the reactants apart. It's negative where the gas binds, before it reacts. Only places near the reacting sites were searched.", "eV": {"r²SCAN+rVV10": -0.26, "CCSD(T) on a cluster": -0.24, "HSE06-D3(BJ)": -0.29, "rev-vdW-DF2": -0.27, "RPBE": -0.01, "ωB97M-V on a cluster": -0.25}, "agreement": "The slab's 3 methods with dispersion agree on the sign, and span 0.03 eV, or 12% of r²SCAN+rVV10's value.", "zero_point_term_to_add_eV": {"r²SCAN+rVV10": 0.04}}, {"quantity": "reaction energy", "definition": "The energy of the products apart less that of the reactants apart. It's negative where the step releases energy. The surface after was relaxed from this path's end, and may not be in its lowest form.", "eV": {"r²SCAN+rVV10": -0.17, "CCSD(T) on a cluster": -0.04, "HSE06-D3(BJ)": 0.04, "rev-vdW-DF2": -0.1, "RPBE": -0.46, "ωB97M-V on a cluster": -0.08}, "agreement": "The slab's 3 methods with dispersion disagree on the sign, and span 0.21 eV, or 124% of r²SCAN+rVV10's value. RPBE, without dispersion, has the same sign as r²SCAN+rVV10.", "zero_point_term_to_add_eV": {"r²SCAN+rVV10": 0.05}}, {"quantity": "reaction energy before anything leaves", "definition": "The energy of the path's end less that of the reactants apart.", "eV": {"r²SCAN+rVV10": -0.39, "CCSD(T) on a cluster": -0.33, "HSE06-D3(BJ)": -0.29, "rev-vdW-DF2": -0.34, "RPBE": -0.32, "ωB97M-V on a cluster": -0.38}, "agreement": "The slab's 3 methods with dispersion agree on the sign, and span 0.10 eV, or 26% of r²SCAN+rVV10's value. RPBE, without dispersion, has the same sign as r²SCAN+rVV10.", "zero_point_term_to_add_eV": {"r²SCAN+rVV10": 0.06}}, {"quantity": "desorption energy of what leaves", "definition": "The energy of the products apart less that of the path's end. It includes the surface's relaxation afterwards, and no barrier to it was searched for.", "eV": {"r²SCAN+rVV10": 0.22, "CCSD(T) on a cluster": 0.3, "HSE06-D3(BJ)": 0.33, "rev-vdW-DF2": 0.23, "RPBE": -0.14, "ωB97M-V on a cluster": 0.3}, "agreement": "The slab's 3 methods with dispersion agree on the sign, and span 0.11 eV, or 50% of r²SCAN+rVV10's value. RPBE, without dispersion, has the opposite sign to r²SCAN+rVV10.", "zero_point_term_to_add_eV": {"r²SCAN+rVV10": -0.01}}], "rate_constants": {"about": "log₁₀ of rates in s⁻¹ over one saddle at one site, by harmonic transition-state theory. Each takes its method's energies, and r²SCAN+rVV10's quantum vibrations of the atoms that the zero-point terms cover, with those under 50 cm⁻¹ raised to that. The spread is that of the methods with dispersion. It isn't the whole error, since tunnelling, other paths, anharmonic motion and the other atoms' entropy are left out. None is given where a barrier is too low for the theory, or from a molecule that the method binds by under 3kT. They haven't been checked against measurements, and aren't rates of growth or etching.", "tables": [{"of": "From the gas over the saddle. It's for a free site and an ideal gas at 1 Torr, and holds while adsorbed molecules mostly desorb again. None is given where they would mostly fill the site.", "rates": [{"celsius": 25, "log10_per_second": {"r²SCAN+rVV10": -23.5, "CCSD(T) on a cluster": -28.8, "HSE06-D3(BJ)": -24.7, "rev-vdW-DF2": -22.3, "RPBE": -30.7, "ωB97M-V on a cluster": -27.4}, "spread_in_decades": 6.5}, {"celsius": 250, "log10_per_second": {"r²SCAN+rVV10": -12.3, "CCSD(T) on a cluster": -15.4, "HSE06-D3(BJ)": -13.0, "rev-vdW-DF2": -11.6, "RPBE": -16.4, "ωB97M-V on a cluster": -14.5}, "spread_in_decades": 3.8}, {"celsius": 600, "log10_per_second": {"r²SCAN+rVV10": -6.2, "CCSD(T) on a cluster": -8.1, "HSE06-D3(BJ)": -6.6, "rev-vdW-DF2": -5.8, "RPBE": -8.7, "ωB97M-V on a cluster": -7.6}, "spread_in_decades": 2.3}]}, {"of": "From the path's start over the saddle. The molecule can desorb instead, so this doesn't rank gases by how readily they react.", "rates": [{"celsius": 25, "log10_per_second": {"r²SCAN+rVV10": -18.0, "CCSD(T) on a cluster": -23.0, "HSE06-D3(BJ)": -19.7, "rev-vdW-DF2": -16.9, "RPBE": null, "ωB97M-V on a cluster": -21.7}, "spread_in_decades": 6.1}, {"celsius": 250, "log10_per_second": {"r²SCAN+rVV10": -5.2, "CCSD(T) on a cluster": -8.1, "HSE06-D3(BJ)": -6.2, "rev-vdW-DF2": -4.6, "RPBE": null, "ωB97M-V on a cluster": -7.4}, "spread_in_decades": 3.5}, {"celsius": 600, "log10_per_second": {"r²SCAN+rVV10": null, "CCSD(T) on a cluster": null, "HSE06-D3(BJ)": 1.0, "rev-vdW-DF2": 1.9, "RPBE": null, "ωB97M-V on a cluster": null}}]}, {"of": "Backwards from the path's end over the saddle. The molecule can desorb instead, so this doesn't rank gases by how readily they react.", "rates": [{"celsius": 25, "log10_per_second": {"r²SCAN+rVV10": -19.4, "CCSD(T) on a cluster": -23.8, "HSE06-D3(BJ)": -19.0, "rev-vdW-DF2": -17.3, "RPBE": null, "ωB97M-V on a cluster": -23.2}, "spread_in_decades": 6.5}, {"celsius": 250, "log10_per_second": {"r²SCAN+rVV10": -5.7, "CCSD(T) on a cluster": -8.2, "HSE06-D3(BJ)": -5.5, "rev-vdW-DF2": -4.5, "RPBE": null, "ωB97M-V on a cluster": -7.9}, "spread_in_decades": 3.7}, {"celsius": 600, "log10_per_second": {"r²SCAN+rVV10": null, "CCSD(T) on a cluster": 0.1, "HSE06-D3(BJ)": 1.8, "rev-vdW-DF2": null, "RPBE": null, "ωB97M-V on a cluster": 0.3}}]}]}, "notes": ["A separate search over sites and conformers found no product of this equation alone that lies more than 0.05 eV below this path's."], "states": {"about": "All of these are r²SCAN+rVV10's, unless a key names another method. An atom's number is its place in the cell, and a bonded neighbour is any atom within about 1.3 times the sum of the covalent radii, which at a saddle can be a mere contact. Energies count from the surface before the step, with any arriving gas far away. An imaginary wavenumber is from DFT's curvature along a direction that the optimiser's model gave, so its size is roughly a lower limit. Stiff vibrations are the harmonic ones above 1300 cm⁻¹, of the atoms around the reacting bonds alone. A slab's gap and edges are those of the whole thin slab at its k-points, surface states and underside included, so they aren't the material's own. Those points omit Γ, so they can overstate even the slab's gap, and serve only to compare states. Where a molecule has no bound empty level, its LUMO is a state of its box. The dipole is the whole cell's, and is positive where its positive end is on top. Bader's charges are left out where their basins were doubtful, and on a slab with covalent bonds between like atoms, where their signs can mislead. Hirshfeld's are on another scale, and are usually several times smaller. ", "in_order": [{"state": "the surface before the step", "is": "a minimum", "lengths_Å": {"Ge72–Si46": 2.38}, "stiff_vibrations_per_cm": [2113, 2131], "bonded_neighbours_Å": {"Si46": "Si37 2.35, Si45 2.35, Si43 2.35, Ge72 2.38", "Ge72": "H74 1.53, H73 1.53, Cl75 2.18, Si46 2.38"}, "hirshfeld_charges_e": {"Si46": 0.0, "Ge72": 0.23}, "gap_eV": {"r²SCAN+rVV10": 1.43, "HSE06-D3(BJ)": 1.85}, "band_edges_from_the_vacuum_eV": {"r²SCAN+rVV10": {"highest_filled": -5.34, "lowest_empty": -3.91}, "HSE06-D3(BJ)": {"highest_filled": -5.58, "lowest_empty": -3.72}}, "dipole_e_Å": -0.18}, {"state": "the arriving gas", "is": "a molecule of HCl", "lengths_Å": {"Cl76–H77": 1.28}, "stiff_vibrations_per_cm": [2979], "bonded_neighbours_Å": {"Cl76": "H77 1.28", "H77": "Cl76 1.28"}, "hirshfeld_charges_e": {"Cl76": -0.11, "H77": 0.11}, "homo_lumo_gap_eV": {"r²SCAN+rVV10": 7.79, "HSE06-D3(BJ)": 8.3}}, {"state": "the path's start", "is": "a minimum", "energy_eV": -0.26, "lengths_Å": {"Ge72–Cl76": 4.38, "Si46–H77": 4.72, "Cl76–H77": 1.29, "Ge72–Si46": 2.38}, "stiff_vibrations_per_cm": [2117, 2138, 2720], "bonded_neighbours_Å": {"Si46": "Si43 2.35, Si45 2.35, Si37 2.35, Ge72 2.38", "Ge72": "H73 1.53, H74 1.53, Cl75 2.20, Si46 2.38", "Cl76": "H77 1.29", "H77": "Cl76 1.29"}, "hirshfeld_charges_e": {"Si46": 0.01, "Ge72": 0.24, "Cl76": -0.1, "H77": 0.06}, "gap_eV": {"r²SCAN+rVV10": 1.43, "HSE06-D3(BJ)": 1.86}, "dipole_e_Å": -0.27}, {"state": "the saddle", "is": "a saddle", "energy_eV": 1.56, "lengths_Å": {"Ge72–Cl76": 2.76, "Si46–H77": 1.72, "Cl76–H77": 1.89, "Ge72–Si46": 2.75}, "angles_deg": {"H77–Cl76–Ge72": 39, "Si46–Ge72–Cl76": 80, "Cl76–H77–Si46": 157, "Ge72–Si46–H77": 38}, "imaginary_wavenumber_per_cm": 585, "stiff_vibrations_per_cm": [2056, 2190], "bonded_neighbours_Å": {"Si46": "H77 1.72, Si45 2.34, Si37 2.35, Si43 2.35, Ge72 2.75", "Ge72": "H74 1.51, H73 1.54, H77 1.75, Cl75 2.13, Cl76 2.76, Si46 2.75", "Cl76": "Ge72 2.76", "H77": "Si46 1.72, Ge72 1.75"}, "hirshfeld_charges_e": {"Si46": 0.06, "Ge72": 0.34, "Cl76": -0.28, "H77": -0.03}, "gap_eV": {"r²SCAN+rVV10": 1.43, "HSE06-D3(BJ)": 1.85}, "dipole_e_Å": -0.47}, {"state": "the path's end", "is": "a minimum", "energy_eV": -0.39, "lengths_Å": {"Ge72–Cl76": 2.14, "Si46–H77": 1.5, "Cl76–H77": 3.35, "Ge72–Si46": 4.34}, "stiff_vibrations_per_cm": [2135, 2171, 2196], "bonded_neighbours_Å": {"Si46": "H77 1.50, Si37 2.34, Si43 2.35, Si45 2.35", "Ge72": "H74 1.52, H73 1.52, Cl75 2.14, Cl76 2.14", "Cl76": "Ge72 2.14", "H77": "Si46 1.50"}, "hirshfeld_charges_e": {"Si46": 0.06, "Ge72": 0.36, "Cl76": -0.12, "H77": -0.07}, "gap_eV": {"r²SCAN+rVV10": 1.43, "HSE06-D3(BJ)": 1.85}, "dipole_e_Å": -0.22}, {"state": "the surface after the step", "is": "a minimum", "lengths_Å": {"Si46–H77": 1.5}, "stiff_vibrations_per_cm": [2145], "bonded_neighbours_Å": {"Si46": "H77 1.50, Si37 2.35, Si45 2.35, Si43 2.35", "H77": "Si46 1.50"}, "hirshfeld_charges_e": {"Si46": 0.06, "H77": -0.07}, "gap_eV": {"r²SCAN+rVV10": 1.43, "HSE06-D3(BJ)": 1.85}, "band_edges_from_the_vacuum_eV": {"r²SCAN+rVV10": {"highest_filled": -5.05, "lowest_empty": -3.62}, "HSE06-D3(BJ)": {"highest_filled": -5.27, "lowest_empty": -3.42}}, "dipole_e_Å": 0.0}, {"state": "the leaving gas", "is": "a molecule of GeH₂Cl₂", "lengths_Å": {"Ge72–Cl76": 2.14}, "stiff_vibrations_per_cm": [2175, 2196], "bonded_neighbours_Å": {"Ge72": "H73 1.52, H74 1.52, Cl75 2.14, Cl76 2.14", "Cl76": "Ge72 2.14"}, "hirshfeld_charges_e": {"Ge72": 0.38, "Cl76": -0.15}, "homo_lumo_gap_eV": {"r²SCAN+rVV10": 6.34, "HSE06-D3(BJ)": 7.2}}]}, "structures": {"about": "Positions in Å of the reacting groups and the atoms that hold them, with the vacuum along +z. The minima and saddles are r²SCAN+rVV10's. The slab is periodic in its plane, so two bonded atoms may be printed a cell apart.", "the path's start": "Si37 5.78 5.55 13.75; Si43 1.91 5.56 13.78; Si45 3.84 2.21 13.78; Si46 3.85 4.44 14.50; Ge72 4.02 4.58 16.86; H73 5.25 3.89 17.45; H74 3.90 6.00 17.42; Cl75 2.33 3.52 17.79; Cl76 0.32 6.45 18.29; H77 1.01 5.36 18.16", "the saddle": "Si37 5.80 5.56 13.77; Si43 1.89 5.57 13.81; Si45 3.84 2.18 13.78; Si46 3.85 4.44 14.43; Ge72 4.66 4.04 17.02; H73 5.76 3.32 16.22; H74 5.21 5.21 17.81; Cl75 3.81 2.43 18.12; Cl76 2.31 5.43 17.45; H77 3.37 4.73 16.05", "the path's end": "Si37 5.77 5.55 13.76; Si43 1.92 5.55 13.77; Si45 3.84 2.21 13.78; Si46 3.84 4.44 14.52; Ge72 3.62 2.76 18.51; H73 4.00 2.00 17.25; H74 4.48 3.95 18.88; Cl75 3.64 1.38 20.15; Cl76 1.60 3.44 18.27; H77 3.85 4.46 16.01"}, "run_times": ["relaxations with the learned potential PET-MAD and D3(BJ) (75 atoms): 40 s on 8 vCPUs (AMD EPYC).", "search for the step's paths with the learned potential PET-MAD and D3(BJ) (77 atoms): 1,772 s on 16 vCPUs (AMD EPYC).", "starts for a second search with the learned potential PET-MAD and D3(BJ) (77 atoms): 188 s on 8 vCPUs (AMD EPYC).", "searches for saddles and their ends with a learned potential, and not DFT (77 atoms): 47 s on one shared H100.", "single points on a second search's paths with the learned potential PET-MAD and D3(BJ) (77 atoms): 61 s on 4 vCPUs (AMD EPYC).", "search for the lowest product with the learned potential PET-MAD and D3(BJ) (77 atoms): 94 s on 16 vCPUs (Intel Xeon).", "first guesses at the step's saddles with the learned potential PET-MAD and D3(BJ) (77 atoms): 181 s on 16 vCPUs (AMD EPYC).", "relaxations with a learned potential, and not DFT (72 atoms): 4 s on one shared H100.", "checks of the proposed structures with the learned potential PET-MAD and D3(BJ) (77 atoms): 23 s on 8 vCPUs (Intel Xeon).", "single points of a molecule or a capped cluster in HSE06-D3(BJ), ωB97M-V, r²SCAN+rVV10, in a triple-zeta basis, in PySCF, 7 runs (2 to 19 atoms): 6 to 153 s each on 8 vCPUs (AMD EPYC).", "CCSD(T) of a molecule or a capped cluster in a triple-zeta basis, with MP2 in a quadruple-zeta one, in PySCF, 4 runs (17 to 19 atoms): 274 to 580 s each on 16 vCPUs (AMD EPYC, Intel Xeon).", "CCSD(T) of a molecule or a capped cluster in a triple-zeta basis, with MP2 in a quadruple-zeta one, in PySCF, 3 runs (2 to 14 atoms): 8 to 84 s each on 8 vCPUs (AMD EPYC, Intel Xeon)."]}